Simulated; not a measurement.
{"formula": "CdRuCl6", "space_group": "C2/m", "property": "Bader charges", "method": {"name": "r²SCAN+rVV10, with Bader's analysis of the density", "program": "our DFT code", "known_error": "In our tests on over 100 crystals, our DFT code's and VASP's mean charges of an element differed by 0.01 e in the median, and by about 0.3 e at most, in perchlorates, where our DFT code's match a calculation with all the electrons."}, "notes": ["A Bader charge is not an oxidation state: in a salt it's usually smaller, and in an alloy it also counts how the atoms share the space.", "Our own script averages the atoms' charges, and gives any maximum of the density on a bond between two like atoms of a non-metal or metalloid to those atoms.", "The remaining notes are on the crystal's structure and ground state.", "Without a U, the gap in r²SCAN+rVV10 of a compound with moments on an open d shell can be several times too narrow.", "r²SCAN+rVV10 can choose the wrong magnetic order, or give one to a crystal that really has none."], "caution": "The crystal's structure or ground state is in some doubt; see the notes after the results.", "values": {"mean_charges_e": {"Cd": 1.22, "Ru": 1.41, "Cl": -0.44}, "mean_basin_volumes_Å3": {"Cd": 16.8, "Ru": 12.4, "Cl": 29.8}}, "structure": {"cell": {"a": 7.545, "b": 9.776, "c": 6.49, "beta": 109.89}, "sites": [["Cd", "2a", 0, 0, 0], ["Ru", "2c", 0, 0, 0.5], ["Cl", "4i", 0.2644, 0, 0.3921], ["Cl", "8j", 0.132, 0.1668, 0.7671]], "relaxed_in": "r²SCAN+rVV10", "starting_structure": "a calculated one from the Alexandria database"}, "ground_state": {"method": "r²SCAN+rVV10", "program": "our DFT code", "energy_above_hull_meV_per_atom": 75, "magnetic_order": "antiferromagnetic"}, "notes_on_the_results": {"notes": ["The basins leave out 8% of the cell, where the density is under 0.001 electrons per bohr³.", "The remaining notes are on the crystal's structure and ground state.", "The ground state leaves out spin–orbit coupling, which is strong on Ru, and can change or remove the moments, and with them the order and any gap."]}, "run_times": {"this_property": ["Our DFT code, r²SCAN+rVV10 single point with Bader charges (16 atoms, 96 k-points, spin-polarised): 56 s on 16 vCPUs (Intel Xeon)."]}}